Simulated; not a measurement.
{"material": "amorphous Zn₇₃Al₂₇ oxide", "family": "amorphous oxide semiconductors", "design": {"base": "Zn", "second": "Al", "second_percent": 27, "third": null, "third_percent": 0, "fourth": null, "fourth_percent": 0}, "nominal_atomic_percent": {"Al": 12.65, "O": 53.16, "Zn": 34.19}, "method": "One cell of this glass, which learned potentials quenched from the melt and DFT then relaxed. One cell's values scatter about the glass's. Springs kept the hot anions from pairing. So fast a quench leaves more disorder than a real glass has, and the composition may really crystallise or unmix. VASP then calculated the cells in r²SCAN+rVV10 at one k-point, without spin. A cell counts as relaxed if no force is over 0.15 eV/Å. A learned potential proposes how the ions follow a strain or a field, and directions in which it slides are pinned. That can leave one cell's modulus a fifth too high. The moduli are Voigt's averages, an upper bound. Neighbours are counted within 1.32 times the cation's usual distance to its three nearest anions, and their means are over the cations. The mean bond length averages each kind of bond's median. The formation energy is from the elements' crystals and molecules, whose runs had their own cutoff and k-meshes, with no correction. The electrons' responses are plain r²SCAN's. ε∞ is from our DFT code, by perturbation theory on a 3×3×3 mesh, with the cells as VASP had relaxed them. The ions' part of κ is VASP's, with Born charges from a finite field at one k-point. The spectrum is VASP's, of independent electrons on a 3×3×3 mesh, with the empty bands raised by HSE06's shift. Tauc's line is fitted where α is 30,000 to 200,000 per cm, and no gap is given where it ends well below the cells' lowest transitions. The index is at 633 nm, from our DFT code's ε∞, with that spectrum's dispersion.", "check_against_measurements": {"summary": "Against measurements on dense films and bulk glasses of oxides and oxynitrides, this method's mean error, and its root-mean-square error in a change, were: density 1% low and 5% (45 cases); Young's modulus 18% low and 21% (29 cases); index 1% high and 3% (34 cases); dielectric constant κ 3% low and 37% (76 cases); Tauc gap 13% low and 23% (31 cases, and 1 with no value). Over amorphous materials of all sorts, they were 1% high and 2% for 50 bond lengths, and 1% high and 13% for 53 coordination numbers. No formation energy or thermal conductivity was compared. Those cases had ε∞ from VASP's finite field at one k-point, so the index and κ with our DFT code's ε∞ haven't been compared with measurements.", "properties": {"density": {"bar": "met", "least_change_taken_as_resolved": "12%"}, "Young's modulus": {"bar": "missed, with an error in a change of 21% (23% among films), against a bar of 11% and 64% for predicting no change", "least_change_taken_as_resolved": "26%"}, "refractive index": {"bar": "missed, with an error in a change of 4.1% among films, against a bar of 3.5% and 19% for predicting no change", "least_change_taken_as_resolved": "7%"}, "dielectric constant κ": {"bar": "missed, with an error in a change of 37% (45% among films), against a bar of 15% and 90% for predicting no change", "least_change_taken_as_resolved": "57%"}, "mean bond length": {"bar": "missed, with an error in a change of 2.7% among films, against a bar of 2% and 22% for predicting no change", "least_change_taken_as_resolved": "4%"}, "mean coordination number": {"bar": "missed, with an error in a change of 13% (15% among films), against a bar of 10% and 69% for predicting no change", "least_change_taken_as_resolved": "17%"}}}, "atoms_in_the_cell": {"Al": 12, "O": 51, "Zn": 33}, "density_g_per_cm3": 4.499, "youngs_modulus_gpa": 80.498, "mean_coordination": 4.044, "mean_bond_length_angstrom": 1.922, "formation_energy_ev_per_atom": -2.028, "static_dielectric_constant": 11.083, "refractive_index": 1.883, "bulk_modulus_gpa": 90.492, "shear_modulus_gpa": 29.776, "electronic_dielectric_constant": 3.421, "hse06_gap_between_levels_at_gamma_ev": 3.126, "failures": [], "structure_from_the_learned_potential": {"cubic_cell_side_angstrom": 10.725, "positions_angstrom": {"Al": [[5.649, 1.444, 3.532], [0.272, 7.519, 6.487], [3.103, 6.452, 6.3], [8.076, 10.469, 7.949], [0.268, 9.695, 8.908], [2.703, 4.72, 8.922], [1.081, 4.243, 3.425], [9.567, 1.155, 10.271], [6.284, 3.768, 1.892], [2.842, 0.462, 2.49], [1.149, 1.948, 8.443], [8.043, 7.672, 5.989]], "O": [[8.096, 9.311, 6.589], [9.681, 5.322, 0.447], [4.717, 4.311, 2.511], [10.582, 5.429, 3.856], [3.763, 9.253, 9.149], [0.152, 8.499, 10.107], [5.679, 9.633, 0.953], [5.48, 2.687, 4.824], [5.972, 3.547, 8.123], [6.71, 6.534, 6.459], [2.215, 3.365, 4.472], [2.545, 3.024, 8.372], [4.315, 0.289, 3.428], [8.521, 3.863, 5.696], [8.895, 4.002, 8.478], [8.199, 7.147, 4.279], [2.624, 9.937, 1.235], [1.576, 0.281, 9.01], [0.387, 1.96, 6.861], [3.752, 5.664, 7.796], [10.371, 0.304, 0.864], [10.721, 2.407, 9.713], [3.748, 8.125, 6.553], [2.551, 1.825, 1.38], [0.625, 7.592, 1.745], [5.792, 9.083, 4.702], [1.323, 5.438, 9.66], [0.12, 8.402, 4.932], [7.266, 0.897, 4.019], [8.092, 7.834, 0.916], [5.933, 6.905, 9.324], [1.428, 6.28, 6.362], [3.964, 5.888, 4.86], [1.395, 0.496, 3.504], [6.546, 4.471, 0.329], [4.679, 1.131, 9.937], [6.892, 9.909, 9.105], [5.938, 2.035, 1.912], [2.126, 5.03, 2.212], [10.617, 3.112, 2.746], [0.738, 8.908, 7.448], [2.489, 0.031, 5.956], [7.933, 1.739, 10.49], [5.339, 0.36, 6.712], [9.555, 10.707, 8.882], [3.812, 4.31, 10.281], [7.709, 4.103, 2.941], [3.647, 6.906, 0.737], [7.848, 1.286, 7.087], [9.389, 6.889, 6.815], [5.56, 7.175, 2.886]], "Zn": [[6.303, 0.771, 0.393], [1.72, 1.831, 5.456], [9.359, 4.267, 1.89], [3.953, 8.758, 0.371], [3.914, 6.141, 2.594], [5.121, 5.764, 10.706], [7.784, 2.691, 4.4], [6.857, 8.459, 10.373], [6.073, 2.192, 6.699], [1.125, 9.92, 4.872], [7.448, 7.252, 2.518], [8.759, 5.279, 4.395], [3.234, 3.614, 1.329], [7.433, 3.451, 9.661], [1.695, 6.284, 0.668], [5.546, 9.203, 2.792], [4.074, 3.964, 4.435], [2.868, 0.612, 10.478], [4.234, 10.022, 5.458], [2.575, 9.597, 7.574], [10.418, 4.384, 9.69], [5.811, 5.457, 7.841], [4.591, 7.741, 8.281], [5.152, 10.554, 8.545], [8.502, 5.25, 7.152], [9.302, 2.569, 7.057], [5.539, 7.105, 4.897], [0.695, 9.388, 1.038], [4.482, 2.83, 9.163], [9.801, 7.221, 0.343], [0.13, 7.245, 3.48], [0.416, 1.497, 2.069], [6.991, 10.478, 5.511]]}}, "structure_relaxed_by_dft": {"cubic_cell_side_angstrom": 10.677, "positions_angstrom": {"Al": [[5.634, 1.441, 3.52], [0.27, 7.48, 6.445], [3.095, 6.441, 6.233], [8.047, 10.431, 7.93], [0.282, 9.645, 8.859], [2.685, 4.712, 8.853], [1.033, 4.219, 3.435], [9.525, 1.145, 10.238], [6.246, 3.766, 1.884], [2.818, 0.462, 2.52], [1.153, 1.927, 8.393], [8.021, 7.641, 5.978]], "O": [[8.067, 9.264, 6.592], [9.632, 5.285, 0.43], [4.674, 4.301, 2.484], [10.441, 5.389, 3.784], [3.748, 9.214, 9.126], [0.221, 8.431, 10.039], [5.669, 9.588, 0.952], [5.448, 2.669, 4.802], [5.954, 3.525, 8.091], [6.712, 6.456, 6.427], [2.193, 3.378, 4.47], [2.534, 3.015, 8.307], [4.308, 0.272, 3.429], [8.47, 3.803, 5.657], [8.866, 3.985, 8.434], [8.144, 7.134, 4.263], [2.615, 9.887, 1.272], [1.579, 0.271, 8.974], [0.382, 1.901, 6.82], [3.734, 5.652, 7.73], [10.306, 0.284, 0.876], [0.011, 2.384, 9.675], [3.713, 8.11, 6.513], [2.51, 1.82, 1.406], [0.618, 7.558, 1.75], [5.793, 9.01, 4.69], [1.306, 5.456, 9.566], [0.06, 8.378, 4.912], [7.248, 0.862, 3.982], [8.118, 7.87, 0.897], [5.908, 6.884, 9.276], [1.418, 6.238, 6.256], [3.959, 5.884, 4.796], [1.379, 0.503, 3.541], [6.523, 4.486, 0.333], [4.647, 1.13, 9.915], [6.864, 9.898, 9.089], [5.914, 2.034, 1.903], [2.053, 4.99, 2.195], [10.501, 3.051, 2.826], [0.749, 8.88, 7.385], [2.495, 0.045, 5.942], [7.903, 1.742, 10.448], [5.311, 0.361, 6.681], [9.523, 10.649, 8.86], [3.778, 4.311, 10.219], [7.665, 4.084, 2.936], [3.607, 6.876, 0.756], [7.818, 1.274, 7.047], [9.355, 6.846, 6.811], [5.566, 7.124, 2.823]], "Zn": [[6.292, 0.762, 0.396], [1.726, 1.818, 5.414], [9.34, 4.28, 1.914], [3.942, 8.718, 0.39], [3.854, 6.123, 2.611], [5.091, 5.767, 0.011], [7.904, 2.606, 4.296], [6.837, 8.421, 10.314], [6.064, 2.205, 6.641], [1.077, 9.891, 4.936], [7.452, 7.24, 2.471], [8.625, 5.251, 4.383], [3.188, 3.61, 1.304], [7.409, 3.463, 9.63], [1.665, 6.264, 0.65], [5.542, 9.158, 2.786], [4.058, 3.941, 4.397], [2.851, 0.597, 10.46], [4.226, 9.963, 5.425], [2.587, 9.589, 7.554], [10.393, 4.359, 9.633], [5.776, 5.425, 7.82], [4.557, 7.708, 8.238], [5.124, 10.523, 8.512], [8.441, 5.209, 7.102], [9.276, 2.553, 7.029], [5.589, 7.02, 4.822], [0.69, 9.339, 1.047], [4.46, 2.818, 9.125], [9.783, 7.176, 0.297], [0.054, 7.214, 3.464], [0.4, 1.481, 2.08], [6.964, 10.432, 5.504]]}}, "run_times": ["melt and quench on the learned potential PET-MAD-S 1.6, 2 runs (96 atoms): 3,038 to 3,319 s each on 16 vCPUs (AMD EPYC).", "r²SCAN response to a field in our DFT code, 4 runs (96 to 105 atoms): 25 to 26 s each on one H100."]}